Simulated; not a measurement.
{"formula": "Fe2WO6", "space_group": "Pbcn", "property": "refractive index and optical absorption", "method": {"name": "r²SCAN+U by independent particles, moved to HSE06's gap, without excitons, local fields, phonons or spin–orbit coupling", "program": "dft", "known_error": "We have no test on magnets, and in our tests on 54 other crystals with direct gaps over 1.2 eV, it missed the refractive index measured below the gap by 3% on average."}, "notes": ["In a magnet one shift for all transitions is crude, and those within an ion's own shell, which colour many such crystals, are missing. If p, d or f levels of W form a band edge, spin–orbit coupling mixes them, which can brighten a weak or forbidden transition, though not one that parity forbids.", "The onsets share the error of HSE06's gap. In our tests on 44 magnetic insulators of 3d metals, HSE06 missed the measured gap, mostly an edge of absorption, by 0.7 eV on average, and was usually too wide.", "Coordinates of k are in the reciprocal axes of the conventional cell.", "The remaining notes are on the crystal's structure and ground state.", "In our tests on oxides, the gap in r²SCAN with a U missed measured ones by 0.5 eV on average, and was about as often too wide as too narrow.", "r²SCAN+U can choose the wrong magnetic order, or give one to a crystal that really has none."], "values": {"refractive_index_at_long_wavelengths": 2.42, "electronic_permittivity": 5.87, "refractive_index_at_589_nm": 2.58, "refractive_index_at_589_nm_by_polarisation": {"along a": 2.63, "along b": 2.51, "along c": 2.58}, "birefringence_at_long_wavelengths": 0.088, "birefringence_at_589_nm": 0.118, "abbe_number": 11, "onset_of_direct_absorption_at_1_per_μm_eV": 3.03, "onset_above_band_gap_eV": 0.14, "onset_of_direct_absorption_at_10_per_μm_eV": 3.53, "direct_absorption_at_589_nm_per_μm": 0, "efficiency_of_an_ideal_solar_cell_0.5_μm_thick_by_direct_absorption_percent": 4.3}, "structure": {"cell": {"a": 4.576, "b": 16.739, "c": 4.977}, "sites": [["Fe", "4c", 0, 0.0554, 0.25], ["Fe", "4c", 0, 0.7247, 0.25], ["W", "4c", 0, 0.3858, 0.25], ["O", "8d", 0.2237, 0.2975, 0.0829], ["O", "8d", 0.2269, 0.3739, 0.5689], ["O", "8d", 0.2379, 0.0412, 0.5952]], "relaxed_in": "r²SCAN+U (U = 2.5 eV on Fe and 3 eV on W)", "starting_structure": "a measured one from the Crystallography Open Database"}, "ground_state": {"method": "r²SCAN+U", "program": "dft", "energy_above_hull_meV_per_atom": 10, "magnetic_order": "antiferromagnetic"}, "notes_on_the_results": {"notes": ["Every transition is moved up by 0.85 eV, which makes the least direct gap 2.89 eV, as in HSE06. That is also its band gap.", "The transition across r²SCAN+U's least direct gap, at the zone-boundary point k = (0, 0.5, 0), is weak: its Kane energy 2|p|²/m is 0.02 eV, as a mean over polarisations (0.02 along a, 0.00 along b and 0.04 along c). The first transition at that point whose mean Kane energy is 1 eV or more lies 1.91 eV higher.", "The polarisations' onsets lie close together: their spread, from where one reaches 1 per μm to where all do, is 0.05 eV.", "Up to 10 eV, the mean ε₂, smoothed, has a peak of 8.4 at 5.4 eV.", "Sunlight (AM1.5G) offers 2.5 mA/cm² above the band gap of 2.89 eV, of which a film 500 nm thick on a mirror, with no reflection at its front, absorbs 1.8. With only the radiative loss of a perfect absorber with that gap, a film's efficiency would be 4.3%."]}, "run_times": {"this_property": ["HSE06 single point with band energies (36 atoms, 18 k-points, bands at 11 k-points, spin-polarised): 2.7 min on 16 vCPUs (AMD EPYC).", "r²SCAN+U single point with independent-particle optics, 2 runs (36 atoms, 112 k-points, spin-polarised): 86 s (1 k-point for the optics, 108 empty bands) and 51 min (151 empty bands) on 16 vCPUs (AMD EPYC).", "Together these used 15 vCPU-hours."]}}